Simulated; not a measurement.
{"formula": "C4H4ClCuN2S", "space_group": "P-1", "property": "spin–orbit splittings at the band edges", "method": {"name": "r²SCAN with spin–orbit coupling", "program": "dft", "known_error": "In our tests on 11 semiconductors with no atom heavier than tellurium, r²SCAN's split-off energies were typically 5% under the measured ones (in Carrier and Wei, arXiv:cond-mat/0403409), while its gaps are usually too narrow, and its spin splittings have had only one test against measurement (Sakano et al., arXiv:1205.3005)."}, "notes": ["The bands, and so the gap, were made self-consistent with spin–orbit coupling, with no atom moved.", "The crystal has an inversion, which with time reversal keeps every level twofold, so no band's spins are split.", "Coordinates of k are in the reciprocal axes of the conventional cell.", "The remaining notes are on the crystal's structure and ground state.", "r²SCAN binds monovalent Cu in halides too weakly against divalent Cu and the metal, by 0.3 to 0.5 eV for each Cu atom in our tests against measurement. So it makes the real CuCl, CuBr and CuI unstable, and halides with less Cu too stable.", "r²SCAN+rVV10 puts Cu's and Ag's filled d levels too high, so such a compound's gap is typically 0.6 to 1.1 eV too narrow, and can close."], "structure": {"cell": {"a": 7.234, "b": 7.334, "c": 12.867, "alpha": 84.63, "beta": 83.88, "gamma": 63.87}, "sites": [["Cu", "2i", 0.0514, 0.1835, 0.2546], ["Cu", "2i", 0.1659, 0.0036, 0.8425], ["C", "2i", 0.1046, 0.3911, 0.6842], ["C", "2i", 0.1567, 0.6198, 0.561], ["C", "2i", 0.2634, 0.4708, 0.4896], ["C", "2i", 0.2877, 0.2776, 0.5199], ["C", "2i", 0.2912, 0.9158, 0.0615], ["C", "2i", 0.3315, 0.4025, 0.9804], ["C", "2i", 0.4165, 0.3726, 0.8793], ["C", "2i", 0.4495, 0.2735, 0.0586], ["N", "2i", 0.0796, 0.5832, 0.6557], ["N", "2i", 0.2073, 0.2436, 0.6144], ["N", "2i", 0.3636, 0.8795, 0.9606], ["N", "2i", 0.3985, 0.7848, 0.1389], ["H", "2i", 0.1306, 0.7758, 0.5418], ["H", "2i", 0.2368, 0.0955, 0.6397], ["H", "2i", 0.18, 0.5225, 0.9989], ["H", "2i", 0.3243, 0.5053, 0.414], ["H", "2i", 0.3385, 0.8166, 0.2159], ["H", "2i", 0.3635, 0.1492, 0.4706], ["H", "2i", 0.347, 0.4702, 0.8121], ["H", "2i", 0.3956, 0.2945, 0.1407], ["S", "2i", 0.0136, 0.3363, 0.8041], ["S", "2i", 0.0678, 0.1279, 0.0912], ["Cl", "2i", 0.2523, 0.9214, 0.3641], ["Cl", "2i", 0.3723, 0.8024, 0.7062]], "relaxed_in": "r²SCAN+rVV10", "starting_structure": "a measured one from the Crystallography Open Database"}, "values": {"r²SCAN_gap_without_the_coupling_eV": 1.14, "r²SCAN_gap_with_the_coupling_eV": 1.13, "valence_top_at": "Γ", "conduction_bottom_at": "near k = (0.08, 0.17, 0.33)", "valence_spin_splitting_meV": 0, "valence_spin_splitting_coefficient_α_eV_Å": 0, "conduction_spin_splitting_meV": 0, "conduction_spin_splitting_coefficient_α_eV_Å": 0}, "ground_state": {"method": "r²SCAN+rVV10", "program": "dft", "energy_above_hull_meV_per_atom": 239, "magnetic_order": "none"}, "notes_on_the_results": {"notes": ["Without the coupling, neither edge is a threefold level that lies clear of the other bands, so no split-off energy is given.", "The remaining notes are on the crystal's structure and ground state.", "Its volume ends 5% smaller than in the measured structure from which it began. The calculation leaves out thermal and zero-point expansion."]}, "run_times": {"this_property": ["r²SCAN single point, 2 runs (52 atoms): 9 s (18 k-points) and 25 s (75 k-points) on 16 vCPUs (AMD EPYC).", "r²SCAN single point with band energies, 3 runs (52 atoms, 18 k-points): from 15 s (bands at 15 k-points) to 34 s (bands at 89 k-points) on 16 vCPUs (AMD EPYC), summing to 74 s.", "r²SCAN+SOC single point with band energies (52 atoms, 18 k-points, with a search for the band edges over many further k-points): 32 s on 16 vCPUs (AMD EPYC).", "Together these used 37 vCPU-minutes."]}}